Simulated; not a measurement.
{"formula": "U3TiGe5", "space_group": "P6_3/mcm", "property": "phonon-limited electrical resistivity", "method": {"name": "Harmonic phonons and their coupling to each spin's electrons by linear response in PBEsol, without spin–orbit coupling, and then the Boltzmann equation with the spins held in the ground state's order, whose result our own script scales to the converged plasma energies", "program": "dft", "known_error": "It leaves out magnons and disorder of the spins, and in our tests it gave 0.24 to 0.79 times the measured resistivities of seven magnets that are ordered at 300 K, and Fe's current a polarisation of 21%, against 77% measured in a film (arXiv:2412.20531), but no crystal in those tests has f electrons among its bands."}, "notes": ["The mesh of phonons stands for a supercell 11 Å wide.", "The resistivity that is given without an axis is the inverse of the conductivity's mean over directions, any mean free path is a mean too, and each plasma energy a root mean square.", "Magnons and disorder of the spins are left out. They add to the resistivity and mix the two spins' currents, the more so the nearer the ordering temperature is, which isn't calculated here. PBEsol treats the f electrons of U as ordinary band electrons, which is wrong where they are nearly localised. Spin–orbit coupling, which mixes the spins, is left out too, and may matter with U.", "A magnet's phonons are interpolated plainly, with no correction from the mesh for the Fermi surface, which can put λ a fifth or more off.", "These numbers are for spins that are held in order, which can itself make directions differ. If the real crystal orders only below 300 K, or not at all, then at 300 K its current isn't polarised, and any disordered moments may scatter more than the phonons do.", "It's in PBEsol since we don't run r²SCAN's linear response on magnets.", "The remaining notes are on the crystal's structure and ground state.", "A partly filled 5f shell has several states in r²SCAN, and a calculation can end in one that is up to 0.1 eV per atom above the lowest, with another gap and another ranking of the magnetic orders. In our tests, r²SCAN's volumes for metals with moments on uranium ran from 4% too small to 7% too large.", "DFT can miss strong correlation in the 5f bands of uranium, so the real states at the Fermi level may be quite different.", "r²SCAN can give a metal moments that are too large, or that the real one lacks, and can choose the wrong order."], "caution": "Some of these results are doubtful; see the notes after them.", "structure": {"cell": {"a": 8.569, "c": 5.746}, "sites": [["U", "6g", 0.3871, 0, 0.25], ["Ti", "2b", 0, 0, 0], ["Ge", "4d", "1/3", "2/3", 0], ["Ge", "6g", 0.7406, 0, 0.25]], "relaxed_in": "r²SCAN", "starting_structure": "a calculated one from the Materials Project"}, "values": {"resistivity_300K_microohm_cm": 88, "principal_resistivity_300K_microohm_cm": [54, 110, 150], "current_weighted_mean_free_path_300K_nm": 3.3, "currents_spin_polarisation_towards_the_majority_percent": -1, "largest_size_of_that_polarisation_along_any_direction_percent": 13, "carriers_by_spin": {"majority": {"plasma_energy_eV": 1.1, "states_at_fermi_level_per_eV_per_atom": 0.94, "electron_phonon_coupling_lambda": 0.2, "transport_electron_phonon_coupling": 0.2}, "minority": {"plasma_energy_eV": 1.3, "states_at_fermi_level_per_eV_per_atom": 0.66, "electron_phonon_coupling_lambda": 0.27, "transport_electron_phonon_coupling": 0.28}}}, "ground_state": {"method": "r²SCAN", "program": "dft", "energy_above_hull_meV_per_atom": 0, "magnetic_order": "ferrimagnetic"}, "notes_on_the_results": {"notes": ["The values aren't for the structure given, but for the one to which it relaxes again in PBEsol, where its volume is 7.0% smaller. The moments within its atoms' spheres are 31% below the ground state's, and its net moment is 1.58 μB per formula unit, against the ground state's 2.14.", "The current is shared between the spins by Ziman's formula, as if only phonons scattered, and no collision flipped a spin. Its polarisation is then −1% in the mean over directions, and runs from −13% to +4% with the direction.", "Any mean free path isn't scaled to the converged plasma energies, and its convergence wasn't checked. With an eighth of the points on the mesh for the Fermi surface, the resistivity differs by up to 16%. For a spin that carries much of the current, the density of states on the mesh for the Fermi surface is 11% above the converged one, so λ is probably about as much too high. The phonons' own mesh wasn't refined. At q = (0, 0.5, 0), q = (0, 0.5, 0.5), q = (0.5, 0, 0) and q = (0.5, 0, 0.5) in the reciprocal axes of the cell that is given, where a distortion would double the primitive cell, the phonons are merely interpolated, so an instability there could be missed.", "The remaining notes are on the crystal's structure and ground state.", "The ground state's moments on uranium are the spins alone, without the orbital moments that spin–orbit coupling brings. The real moments on uranium, and their order, may be quite different, and in many such metals they vanish.", "In its magnetic order, a distortion strains the crystal by up to 0.3% and shifts atoms by up to 0.02 Å, which is averaged out in the structure that is given."]}, "run_times": {"this_property": ["PBEsol single point (18 atoms, 24 k-points, spin-polarised): 29 s on 4 vCPUs (Intel Xeon).", "PBEsol single point (18 atoms, 280 k-points, spin-polarised): 61 s on 16 vCPUs (Intel Xeon).", "PBEsol relaxation (18 atoms, 120 k-points, spin-polarised, 7 steps): 2.2 min on 16 vCPUs (AMD EPYC).", "PBEsol DFPT electron–phonon coupling with its ground state and Boltzmann resistivity (18 atoms, 162 k-points, 6-point q-mesh, 3,072-point fine k- and q-mesh, spin-polarised): 9.6 h on 60 vCPUs (Intel Xeon).", "Together these used 574 vCPU-hours."]}}